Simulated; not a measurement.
{"formula": "WPd2Ag", "space_group": "P4/mmm", "property": "plasma frequency and Fermi velocity", "method": {"name": "r²SCAN", "program": "The DFT code and BoltzTraP2 26.3.1", "known_error": "In our tests on 28 metals, its plasma frequencies missed the measured ones by 13% in the median and were mostly too high, most of all in the magnets Fe and FeSn, at 1.7 and 2.6 times the measured."}, "notes": ["BoltzTraP2 interpolated the bands from 300 irreducible k-points. The sums over the Fermi surface are at 300 K, without spin–orbit coupling. The plasma frequency is Drude's, unscreened. All electrons are taken to have one mean free path λ, which isn't calculated. Correlations that make electrons heavier are left out."], "values": {"plasma_frequency_eV": 6.07, "rms_fermi_velocity_1e5_m_per_s": 6.92, "resistivity_times_mean_free_path_1e-16_ohm_m2": 10.0, "lowest_plasma_frequency_eV": 5.33, "highest_plasma_frequency_eV": 6.41, "resistivity_times_mean_free_path_along_best_axis_1e-16_ohm_m2": 9.39, "resistivity_times_mean_free_path_along_worst_axis_1e-16_ohm_m2": 11.5}, "structure": {"cell": {"a": 2.789, "c": 7.991}, "sites": [["W", "1a", 0, 0, 0], ["Pd", "2h", 0.5, 0.5, 0.2367], ["Ag", "1b", 0, 0, 0.5]], "relaxed_in": "r²SCAN", "starting_structure": "a calculated one from the Alexandria database"}, "ground_state": {"method": "r²SCAN", "program": "dft", "energy_above_hull_meV_per_atom": 59, "magnetic_order": "none"}, "notes_on_the_results": {"notes": ["The plasma frequency is 6.41 eV in the ab plane and 5.33 along c, with a root mean square of 6.07. On their own k-mesh, these sums have 0.46 states per eV and atom at the Fermi level.", "The resistivity times λ is 9.39 × 10⁻¹⁶ Ω m² in the ab plane and 11.5 along c, with a harmonic mean of 10.0."]}, "run_times": {"this_property": ["r²SCAN single point with band energies, 3 runs (4 atoms, 726 k-points): from 10 s (bands at 126 k-points) to 14 s (bands at 320 k-points) on 4 vCPUs (AMD EPYC), summing to 34 s.", "BoltzTraP2, band interpolation and Boltzmann transport, 2 runs (4 atoms, 5 bands): 9 s (126 irreducible k-points) and 9 s (300 irreducible k-points) on 4 vCPUs (AMD EPYC).", "Together these used 3.5 vCPU-minutes."]}}